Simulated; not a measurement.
{"formula": "C16H15BrN2OS2", "space_group": "P-1", "property": "Bader charges", "method": {"name": "r²SCAN+rVV10, with Bader's analysis of the density", "program": "our DFT code", "known_error": "In our tests on over 100 crystals, our DFT code's and VASP's mean charges of an element differed by 0.01 e in the median, and by about 0.3 e at most, in perchlorates, where our DFT code's match a calculation with all the electrons."}, "notes": ["Sites are numbered by element in the order of the structure's list, and are given only where an element's atoms differ by 0.05 e or more.", "A Bader charge is not an oxidation state: in a salt it's usually smaller, and in an alloy it also counts how the atoms share the space.", "Our own script averages the atoms' charges, and gives any maximum of the density on a bond between two like atoms of a non-metal or metalloid to those atoms.", "The remaining notes are on the crystal's structure and ground state.", "In a crystal of molecules, the gap in r²SCAN+rVV10 was typically 35 to 45% narrower than by G₀W₀ in our tests."], "values": {"mean_charges_e": {"C": 0.08, "H": 0.09, "O": -1.16, "N": -0.81, "S": 0.14, "Br": -0.1}, "charges_of_unlike_sites_e": {"C1": 0.53, "C2": 0.03, "C3": -0.03, "C4": -0.11, "C5": -0.05, "C6": 0.05, "C7": -0.01, "C8": -0.11, "C9": -0.03, "C10": -0.04, "C11": 0.45, "C12": 0.03, "C13": -0.05, "C14": -0.05, "C15": -0.05, "C16": 0.65, "H1": 0.05, "H2": 0.07, "H3": 0.08, "H4": 0.08, "H5": 0.07, "H6": 0.47, "H7": 0.09, "H8": 0.06, "H9": 0.1, "H10": 0.04, "H11": 0.05, "H12": 0.04, "H13": 0.09, "H14": 0.05, "H15": 0.06, "N1": -0.86, "N2": -0.77, "S1": 0.07, "S2": 0.2}, "mean_basin_volumes_Å3": {"C": 10.4, "H": 6.0, "O": 13.3, "N": 12.4, "S": 28.1, "Br": 35.9}}, "structure": {"cell": {"a": 6.129, "b": 11.605, "c": 11.835, "alpha": 109.92, "beta": 93.42, "gamma": 98.73}, "sites": [["C", "2i", 0.0123, 0.0733, 0.2116], ["C", "2i", -0.0064, 0.7095, 0.6858], ["C", "2i", 0.1081, 0.1985, 0.2397], ["C", "2i", 0.098, 0.581, 0.229], ["C", "2i", 0.1178, 0.3952, 0.045], ["C", "2i", 0.1263, 0.8335, 0.3519], ["C", "2i", 0.1789, 0.9578, 0.7397], ["C", "2i", 0.1874, 0.7411, 0.6404], ["C", "2i", 0.2185, 0.4818, 0.1567], ["C", "2i", 0.2294, 0.3054, 0.9754], ["C", "2i", 0.2693, 0.0034, 0.072], ["C", "2i", 0.2837, 0.8661, 0.6653], ["C", "2i", 0.4316, 0.4746, 0.1995], ["C", "2i", 0.4424, 0.2998, 0.0179], ["C", "2i", 0.4583, 0.6167, 0.8691], ["C", "2i", 0.4873, 0.902, 0.6191], ["H", "2i", 0.0491, 0.6013, 0.9881], ["H", "2i", 0.0623, 0.4238, 0.8191], ["H", "2i", 0.0801, 0.3875, 0.3367], ["H", "2i", 0.0707, 0.5759, 0.3177], ["H", "2i", 0.1489, 0.2402, 0.8883], ["H", "2i", 0.1652, 0.0222, 0.4508], ["H", "2i", 0.2581, 0.226, 0.2042], ["H", "2i", 0.2277, 0.0642, 0.0241], ["H", "2i", 0.2503, 0.055, 0.7598], ["H", "2i", 0.2868, 0.9139, 0.0067], ["H", "2i", 0.2941, 0.6225, 0.8342], ["H", "2i", 0.4244, 0.0465, 0.1323], ["H", "2i", 0.4391, 0.1709, 0.4429], ["H", "2i", 0.4691, 0.769, 0.0373], ["H", "2i", 0.5128, 0.5414, 0.286], ["O", "2i", 0.0928, 0.9761, 0.1373], ["N", "2i", 0.2313, 0.9534, 0.3893], ["N", "2i", 0.4225, 0.982, 0.3463], ["S", "2i", 0.1175, 0.2065, 0.6041], ["S", "2i", 0.2728, 0.7311, 0.2547], ["Br", "2i", 0.3206, 0.6086, 0.5435]], "relaxed_in": "r²SCAN+rVV10", "starting_structure": "a measured one from the Crystallography Open Database"}, "ground_state": {"method": "r²SCAN+rVV10", "program": "our DFT code", "energy_above_hull_meV_per_atom": 266, "magnetic_order": "none"}, "notes_on_the_results": {"notes": ["The remaining notes are on the crystal's structure and ground state.", "Its volume ends 6% smaller than in the measured structure from which it began. The calculation leaves out thermal and zero-point expansion."]}, "run_times": {"this_property": ["Our DFT code, r²SCAN+rVV10 single point with Bader charges (74 atoms, 54 k-points): 40 s on 16 vCPUs (AMD EPYC)."]}}